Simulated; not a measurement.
{"formula": "CaAgP", "space_group": "P-62m", "property": "shifts of the vibrations at Γ with pressure", "method": {"name": "harmonic modes at Γ, from force constants by perturbation theory in r²SCAN, in cells with 2% less and more volume, with the shape and atoms relaxed", "program": "The DFT code, with our own scripts for the modes and their slopes", "known_error": "In our only test on a metal, Sb, the slope was nearly twice the measured one, while in 14 insulators without moments, half of 62 measured slopes, all under 10 cm⁻¹ per GPa, were met within 0.4."}, "notes": ["A Grüneisen parameter is −d ln ν/d ln V, and a slope is that times the frequency over the bulk modulus, both at zero pressure and 0 K.", "In our tests, two codes' Grüneisen parameters differed by up to 0.15 for lines above 170 cm⁻¹, and mostly by up to 0.4 for those from 90 to 150, and none under 90 was compared. For a line near 90 cm⁻¹ that pressure softens fast, they were −5.9 and −4.4.", "In our tests on 20 non-magnetic metals in r²SCAN, 1.5 times the k-points along each axis changed the highest line's Grüneisen parameter by 3% or less in 18, and by 10 and 14% in the other two.", "The k-points can move a metal's low modes far: in our tests a denser mesh raised one by half in one metal, and made a large imaginary one real in another."], "caution": "Some of these results are doubtful; see the notes after them.", "structure": {"cell": {"a": 7.031, "c": 4.184}, "sites": [["Ca", "3f", 0.4119, 0, 0], ["Ag", "3g", 0.7482, 0, 0.5], ["P", "1a", 0, 0, 0], ["P", "2d", "1/3", "2/3", 0.5]], "relaxed_in": "r²SCAN", "starting_structure": "a measured one from the Crystallography Open Database"}, "values": {"highest_mode_slope_cm-1_per_GPa": 6.1, "highest_mode_gruneisen_parameter": 1.67, "least_gruneisen_parameter_of_modes_from_50_cm-1": 1.04, "modes": [{"frequency_cm-1": 73, "symmetry": "E″", "allowed_in": "Raman", "gruneisen_parameter": 2.4, "slope_cm-1_per_GPa": 2.4, "kinetic_energy_and_motion": "Ag 100%"}, {"frequency_cm-1": 81, "symmetry": "A2′", "allowed_in": "neither Raman nor infrared", "gruneisen_parameter": 2.2, "slope_cm-1_per_GPa": 2.5, "kinetic_energy_and_motion": "Ag 99%"}, {"frequency_cm-1": 84, "symmetry": "E′", "allowed_in": "Raman and infrared", "gruneisen_parameter": 2.7, "slope_cm-1_per_GPa": 3.1, "kinetic_energy_and_motion": "Ag 97%"}, {"frequency_cm-1": 108, "symmetry": "A1′", "allowed_in": "Raman", "gruneisen_parameter": 2.7, "slope_cm-1_per_GPa": 4.0, "kinetic_energy_and_motion": "Ag 91%"}, {"frequency_cm-1": 113, "symmetry": "A2″", "allowed_in": "infrared", "gruneisen_parameter": 2.3, "slope_cm-1_per_GPa": 3.5, "kinetic_energy_and_motion": "Ag 38%, P 33%, Ca 29%"}, {"frequency_cm-1": 127, "symmetry": "E′", "allowed_in": "Raman and infrared", "gruneisen_parameter": 2.4, "slope_cm-1_per_GPa": 4.2, "kinetic_energy_and_motion": "Ca 48%, Ag 36%, P 15%"}, {"frequency_cm-1": 175, "symmetry": "E″", "allowed_in": "Raman", "gruneisen_parameter": 2.12, "slope_cm-1_per_GPa": 5.1, "kinetic_energy_and_motion": "Ca 100%"}, {"frequency_cm-1": 189, "symmetry": "A1′", "allowed_in": "Raman", "gruneisen_parameter": 1.48, "slope_cm-1_per_GPa": 3.8, "kinetic_energy_and_motion": "Ca 91%"}, {"frequency_cm-1": 189, "symmetry": "A2″", "allowed_in": "infrared", "gruneisen_parameter": 2.8, "slope_cm-1_per_GPa": 7.2, "kinetic_energy_and_motion": "P 91%; stretches Ag–P"}, {"frequency_cm-1": 189, "symmetry": "E′", "allowed_in": "Raman and infrared", "gruneisen_parameter": 1.04, "slope_cm-1_per_GPa": 2.7, "kinetic_energy_and_motion": "Ca 67%, P 30%"}, {"frequency_cm-1": 204, "symmetry": "A1″", "allowed_in": "neither Raman nor infrared", "gruneisen_parameter": 1.82, "slope_cm-1_per_GPa": 5.1, "kinetic_energy_and_motion": "P 100%"}, {"frequency_cm-1": 234, "symmetry": "E′", "allowed_in": "Raman and infrared", "gruneisen_parameter": 1.98, "slope_cm-1_per_GPa": 6.3, "kinetic_energy_and_motion": "P 65%, Ca 34%; stretches Ag–P"}, {"frequency_cm-1": 246, "symmetry": "A2″", "allowed_in": "infrared", "gruneisen_parameter": 2.03, "slope_cm-1_per_GPa": 6.8, "kinetic_energy_and_motion": "P 59%, Ca 40%"}, {"frequency_cm-1": 250, "symmetry": "A2′", "allowed_in": "neither Raman nor infrared", "gruneisen_parameter": 1.22, "slope_cm-1_per_GPa": 4.2, "kinetic_energy_and_motion": "Ca 99%"}, {"frequency_cm-1": 255, "symmetry": "E′", "allowed_in": "Raman and infrared", "gruneisen_parameter": 1.77, "slope_cm-1_per_GPa": 6.2, "kinetic_energy_and_motion": "P 77%, Ca 22%; stretches Ag–P"}, {"frequency_cm-1": 269, "symmetry": "E′", "allowed_in": "Raman and infrared", "gruneisen_parameter": 1.67, "slope_cm-1_per_GPa": 6.1, "kinetic_energy_and_motion": "P 93%; stretches Ag–P"}], "bulk_modulus_GPa": 73, "percent_change_of_axes_for_1_percent_of_volume": {"a": 0.35, "c": 0.3}}, "ground_state": {"method": "r²SCAN", "program": "dft", "energy_above_hull_meV_per_atom": 0, "magnetic_order": "none"}, "notes_on_the_results": {"notes": ["If it's really a metal, free electrons largely hide the infrared lines.", "A separate calculation of its harmonic spectrum, by frozen waves, found no imaginary mode at its own wavevectors.", "The remaining notes are on the crystal's structure and ground state.", "The ground state's bands, in r²SCAN, touch or overlap only slightly, and that functional can close a real gap."]}, "run_times": {"this_property": ["r²SCAN relaxation in a fixed cell, 5 runs (9 atoms, 243 k-points): from 11 s (1 step) to 18 s (3 steps) on 4 vCPUs (Intel Xeon), summing to 74 s.", "r²SCAN DFPT Γ-point phonons with their ground state, 3 runs (9 atoms, 588 k-points): 9.7 to 13 min each on 16 vCPUs (Intel Xeon), summing to 36 min.", "Together these used 9.7 vCPU-hours."]}}